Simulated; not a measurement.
{"formula": "Cu2ZnO4", "space_group": "Fd-3m", "property": "lattice thermal conductivity", "of": {"temperature_K": 600}, "method": {"name": "the phonons' Boltzmann equation with three-phonon, four-phonon and isotope scattering but none by spins, and wave-like tunnelling between branches, on forces from r²SCAN", "program": "The DFT code, phono3py 4.13 and FourPhonon 1.3, with our own scripts for the force constants", "known_error": "In our test of r²SCAN near 300 K on 44 crystals that are bonded in three dimensions, it lay typically 13% above single crystals' measured values and 50% above polycrystals', and one in ten was off by a factor of 2. None of those was a metal or a magnet, or held hydrogen."}, "notes": ["The crystal is taken as perfectly ordered, and any mixing of its elements on one kind of site, as in a solid solution, would usually lower the conductivity, and greatly if their masses differ widely.", "The conductivity is a mean over directions, for the perfect lattice as it is at 0 K, whether or not that survives to this temperature.", "The forces are those of the ferromagnetic state that was calculated, at 0 K. Heat that the spins carry is left out, and so is their scattering of phonons. That scattering would lower the lattice's part, above all where the spins are disordered. In our test at 300 K, MnF₂, MnO and MnTe, and NiO and Fe₂O₃ with a U, came out at 0.7 to 1.4 times their measured conductivities, but Cr₂O₃ at 3.4 times.", "The strongest bonds set the cubic forces' share, which says little of a loosely held atom.", "The carriers' medians are weighted by the heat that each mode carries, and that of the free path needn't be the product of the other two. These medians follow whichever modes still carry the heat, so more scattering can raise them.", "Branches are counted from the lowest at each wavevector.", "The phonons' mesh has 729 wavevectors, and a listed mode's share of the heat is that of all its equivalent wavevectors together. The modes nearest Γ also stand for the longer waves that the mesh misses, so their shares, and those of the lowest frequencies, depend on the mesh.", "Tunnelling between branches is in the conductivity, and is left out of the shares of the heat and of the medians. Tunnelling isn't calculated again for any figure in grains, with one isotope or without four-phonon scattering.", "The grains' walls are taken to scatter every phonon.", "The heat capacity and the diffusivity too are the vibrations' alone.", "Wavevectors q are in the reciprocal axes of the conventional cell.", "The remaining notes are on the crystal's structure and ground state.", "A non-collinear magnetic order, of which none was calculated, may be lower.", "r²SCAN can choose the wrong magnetic order, or give one to a crystal that really has none."], "caution": "Some of these results are doubtful; see the notes after them.", "structure": {"origin_choice": 2, "cell": {"a": 8.268}, "sites": [["Cu", "16c", 0, 0, 0], ["Zn", "8b", 0.375, 0.375, 0.375], ["O", "32e", 0.239, 0.239, 0.239]], "relaxed_in": "r²SCAN", "starting_structure": "a calculated one from the Materials Project"}, "values": {"conductivity_W_per_m_K": 16, "isotopically_pure_conductivity_W_per_m_K": 16, "conductivity_in_100_nm_grains_W_per_m_K": 8.6, "lattice_thermal_diffusivity_mm2_per_s": 4.1, "isochoric_heat_capacity_MJ_per_m3_K": 3.81, "heat_carriers": {"median_free_path_nm": 74, "median_speed_km_per_s": 3.4, "median_lifetime_ps": 17, "percent_of_heat_capacity_that_carries_half_the_heat": 0.62}, "frequency_below_which_heat_is_carried_cm-1": {"50%": 72, "90%": 205}, "percent_of_heat_by_frequency_cm-1": {"0 to 50": 23, "50 to 100": 48, "100 to 150": 14, "150 to 200": 3, "200 to 250": 6, "250 to 300": 2, "over 300": 4}, "percent_of_heat_by_branch": {"1": 27, "2": 33, "3": 24, "4": 1, "5": 1, "6": 0, "7 to 42": 14}, "modes_that_carry_the_most_heat": [{"branch": 3, "at": "q = (1/9, 1/9, 1/9)", "equivalent_wavevectors": 8, "frequency_cm-1": 54, "speed_km_per_s": 6.9, "lifetime_ps": 41, "percent_of_heat": 7.6}, {"branch": 1, "at": "q = (1/9, 1/9, 1/9)", "equivalent_wavevectors": 8, "frequency_cm-1": 25, "speed_km_per_s": 3.2, "lifetime_ps": 120, "percent_of_heat": 4.5}, {"branch": 2, "at": "q = (1/9, 1/9, 1/9)", "equivalent_wavevectors": 8, "frequency_cm-1": 25, "speed_km_per_s": 3.2, "lifetime_ps": 120, "percent_of_heat": 4.5}, {"branch": 2, "at": "q = (2/9, 0, 0)", "equivalent_wavevectors": 6, "frequency_cm-1": 34, "speed_km_per_s": 3.7, "lifetime_ps": 110, "percent_of_heat": 4.2}, {"branch": 1, "at": "q = (2/9, 0, 0)", "equivalent_wavevectors": 6, "frequency_cm-1": 34, "speed_km_per_s": 3.7, "lifetime_ps": 110, "percent_of_heat": 4.2}, {"branch": 3, "at": "q = (1/3, 1/9, 1/9)", "equivalent_wavevectors": 24, "frequency_cm-1": 98, "speed_km_per_s": 6.2, "lifetime_ps": 12, "percent_of_heat": 3.9}, {"branch": 3, "at": "q = (2/9, 0, 0)", "equivalent_wavevectors": 6, "frequency_cm-1": 58, "speed_km_per_s": 6.4, "lifetime_ps": 35, "percent_of_heat": 3.9}, {"branch": 2, "at": "q = (1/3, 1/9, 1/9)", "equivalent_wavevectors": 24, "frequency_cm-1": 53, "speed_km_per_s": 3.4, "lifetime_ps": 38, "percent_of_heat": 3.7}], "heat_capacity_weighted_anharmonic_linewidth_percent_of_frequency": 1.6, "cubic_forces_at_classical_thermal_displacements_percent_of_harmonic": 25, "four_phonon_percent_of_heat_carrying_phonons_scattering": 10, "tunnelling_percent_of_conductivity": 3}, "ground_state": {"method": "r²SCAN", "program": "dft", "energy_above_hull_meV_per_atom": 0, "magnetic_order": "ferromagnetic"}, "notes_on_the_results": {"notes": ["The force constants were fitted to the forces in 44 randomly displaced supercells, without the long-range forces of Born charges, which couldn't be calculated.", "The conductivity would be 11% higher without four-phonon scattering, and unchanged in the relaxation-time approximation.", "Our own correction for the longest sound waves, which phono3py's mesh samples poorly, gives 14% of the conductivity.", "A separate calculation of its harmonic spectrum, by frozen waves, found no imaginary mode at its own wavevectors.", "The remaining notes are on the crystal's structure and ground state.", "Without a U, the gap in r²SCAN of a compound with moments on an open d shell can be several times too narrow."]}, "run_times": {"this_property": ["Drawing of randomly displaced supercells: 1 s on 4 vCPUs (Intel Xeon).", "r²SCAN single point, 48 runs (spin-polarised): from 36 s (42 atoms, 45 k-points) to 3.4 min (70 atoms, 72 k-points) on 16 vCPUs (AMD EPYC), summing to 61 min.", "PBEsol+U single point, 13 runs (14 atoms, spin-polarised): from 3 s (4×4×4 k-mesh, light settings) to 9 s (9×9×9 k-mesh) on 4 vCPUs (AMD EPYC), summing to 81 s.", "PBEsol+U search for the lowest filling of the orbitals, 2 runs (14 atoms, 16 k-points, spin-polarised, light settings): 2 to 20 s each on 4 vCPUs (AMD EPYC).", "PBEsol+U relaxation (14 atoms, 7×7×7 k-mesh, spin-polarised, 5 steps): 8 s on 16 vCPUs (AMD EPYC).", "PBEsol+U single point with band energies, 2 runs (14 atoms, 9×9×9 k-mesh, spin-polarised): 10 s (bands at 68 k-points) and 12 s (bands at 184 k-points) on 16 vCPUs (AMD EPYC).", "PBEsol+U single point with band energies (14 atoms, 9×9×9 k-mesh, bands at 9 k-points, spin-polarised): 9 s on 4 vCPUs (AMD EPYC).", "phono3py and FourPhonon, phonon Boltzmann transport with three-phonon scattering and randomly sampled four-phonon processes, after a fit of force constants to given forces (14 atoms, 729 three-phonon q-points): 81 s on 16 vCPUs (Intel Xeon).", "Together these used 17 vCPU-hours."]}}